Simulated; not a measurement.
{"formula": "TiCoPtCu", "space_group": "Pmmm", "property": "altermagnetism and spin splitting", "method": {"name": "r²SCAN", "program": "dft", "known_error": "Its classing of a given order agreed with a second analysis for all 137 antiferromagnets in our tests, so it is as sure as the calculated order and structure."}, "notes": ["The values leave out spin–orbit coupling.", "The remaining notes are on the crystal's structure and ground state.", "r²SCAN puts the magnetic metals Cr, Fe and Co too low in energy beside many of their compounds, so one that has been made can seem unstable, most of all where that element is among its competing phases.", "r²SCAN can give a metal moments that are too large, or that the real one lacks, and can choose the wrong order."], "values": {"is_altermagnet": false, "largest_spin_moment_within_a_sphere_μB": 1.02}, "structure": {"cell": {"a": 3.525, "b": 3.769, "c": 3.915}, "sites": [["Ti", "1a", 0, 0, 0], ["Co", "1f", 0.5, 0.5, 0], ["Pt", "1d", 0.5, 0, 0.5], ["Cu", "1g", 0, 0.5, 0.5]], "relaxed_in": "r²SCAN", "starting_structure": "a calculated one from the Alexandria database"}, "ground_state": {"method": "r²SCAN", "program": "dft", "energy_above_hull_meV_per_atom": 75, "magnetic_order": "antiferromagnetic"}, "notes_on_the_results": {"notes": ["In the calculated order, spins are parallel out to 3.77 Å, and opposed in all of the Co–Co pairs at 3.92 Å and in none at 5.16 Å. The real crystal's pattern can be another.", "It isn't an altermagnet, since a translation takes one spin's atoms to the other's, which makes the two spins' bands the same at every k-point. None of the orders that were searched is one."]}}